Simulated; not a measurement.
{"formula": "PdRhSe4", "space_group": "P2/m", "property": "one free layer's structure and bands, and the energy to peel it off the crystal", "method": {"name": "r²SCAN+rVV10", "program": "dft", "known_error": "In our tests its exfoliation energies lay within the wide scatter of measurements for three crystals and 35% under the one measurement for a fourth, and of gapless layers only graphene has been compared, whose work function it put 0.3 eV too low."}, "notes": ["Energies are for each Å² that the layer has in the crystal.", "The layer's values leave out spin–orbit coupling.", "The shortest contact between the crystal's layers is Se–Se.", "The layer was relaxed with about 14 Å of vacuum between its images, keeping its symmetry, and wasn't tested for distortions or unstable vibrations. Its cell is converged to about 0.3% by its stress, with any steps made between relaxations in fixed cells.", "The space group and the ground state are the bulk crystal's, as are the sizes of the errors in the later notes, though their warnings about the method hold for the layer too."], "structure": {"free_layer": {"layer_group_in_its_standard_setting": "p2/m11", "cell": {"a": 3.569, "b": 6.169, "gamma": 90.0}, "columns": ["element", "x", "y", "height_Å"], "atoms": [["Pd", 0.0, 0.0, 0.0], ["Rh", 0.5, 0.5, 0.0], ["Se", 0.0, 0.3372, -1.401], ["Se", 0.5, 0.8307, -1.401], ["Se", 0.0, 0.6628, 1.401], ["Se", 0.5, 0.1693, 1.401]], "relaxed_in": "r²SCAN+rVV10"}, "bulk_crystal": {"cell": {"a": 4.957, "b": 3.708, "c": 6.421, "beta": 91.68}, "sites": [["Pd", "1a", 0, 0, 0], ["Rh", "1f", 0, 0.5, 0.5], ["Se", "2m", 0.2636, 0, 0.3497], ["Se", "2n", 0.2555, 0.5, 0.835]], "relaxed_in": "r²SCAN+rVV10", "starting_structure": "a calculated one from the Alexandria database"}}, "values": {"exfoliation_energy_meV_per_Å2": 45.9, "exfoliation_energy_meV_per_atom": 182, "layer_band_gap_eV": 0.0, "layer_states_at_fermi_level_per_eV_per_atom": 0.79, "layer_work_function_eV": 5.76, "layer_magnetic_order": "none", "layer_thickness_between_outermost_nuclei_Å": 2.8, "layer_strain_when_freed_percent": {"least": -3.9, "greatest": -3.7}, "layer_spacing_in_the_crystal_Å": 4.96, "shortest_contact_between_layers_Å": 2.99}, "ground_state": {"method": "r²SCAN+rVV10", "program": "dft", "energy_above_hull_meV_per_atom": 18, "magnetic_order": "none"}, "run_times": {"this_property": ["r²SCAN+rVV10 single point, 12 runs (6 atoms): from 15 s to 37 s (both of those: 1,890 k-points) on 16 vCPUs (AMD EPYC), summing to 4.2 min.", "r²SCAN+rVV10 single point, 2 runs (6 atoms, cell with vacuum): 20 s (135 k-points) and 22 s (144 k-points) on 4 vCPUs (AMD EPYC).", "r²SCAN+rVV10 relaxation in a fixed cell, 10 runs (6 atoms, 135 k-points, cell with vacuum): from 11 s (5 steps) to 23 s (spin-polarised, 4 steps) on 16 vCPUs (AMD EPYC), summing to 2.8 min.", "r²SCAN+rVV10 single point with band energies (6 atoms, 144 k-points, bands at 187 k-points, cell with vacuum): 12 s on 16 vCPUs (AMD EPYC).", "Together these used 2.0 vCPU-hours."]}}